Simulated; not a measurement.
{"series": "On ZnF₂(110), HL hands one L to one Zn atom, and leaves with one of the surface's halogen atoms", "what_changes": "the ligand L", "about": "These values are gathered from the members' own records, and the series may have further members that aren't given here. A pair of members is compared in the methods that have both. The methods disagree on it if two put it in opposite orders, each by more than any stated margin, and it's otherwise too close to tell if one is within that margin. Signs are counted likewise. A percentage is null where the mean size is within the margin. Agreement between methods doesn't show that they're right.", "quantities": [{"quantity": "the barrier from the lowest earlier minimum on the surface to the saddle, in eV", "methods_and_checks": ["A model of a step in thermal atomic layer etching. Materials and reagents are varied systematically, so this pair needn't be a known or workable etch. A star marks what is bound to the surface. Each gas is the one written molecule, though some would condense or form dimers, as those of Al and Ga do strongly. Plane-wave PAW DFT on slabs in the DFT code, with no zero-point terms. A learned potential proposed the structures, r²SCAN+rVV10 converged them, and any other method is a single point on those. This sort missed our check against the temperatures at which chlorosilanes begin to exchange Cl for F on fluoride powders, which tests only an order. Over 14 cases, the path's highest point over the free reagent in r²SCAN+rVV10 put 16 of 22 like pairs (73%) in the measured order, where the mark was 75% and chance gives 50%. No other reagent or sort of surface was tested. Si(CH₃)₄, which doesn't react, lay above SiCl₄ on 5 of the 5 fluorides that have both values, where the mark was 5 of 6. No single step's measured barrier was found. RPBE has no dispersion term, so can put a state that dispersion binds, as it does a large adsorbed molecule, far too high. The methods' agreement is therefore also counted without it. A search with twice the effort and another seed led DFT to a highest saddle or a product over 0.1 eV lower in 8 of 28 repeated cases (by up to 1.19 eV), and to another sort of outcome in 3. On bare oxides alone, it found a lower one in 4 of 7. "], "members": [{"member": "Br", "note": "F* + HBr → Br* + HF. H goes to a bridging F that isn't bonded to that Zn atom. No saddle was found on its path, and the barrier is unknown."}, {"member": "Cl", "note": "F* + HCl → Cl* + HF. H goes to a bridging F that isn't bonded to that Zn atom. No saddle was found on its path, and the barrier is unknown."}, {"member": "HCOO", "note": "F* + HCOOH → HCOO* + HF. H goes to a bridging F that isn't bonded to that Zn atom. In r²SCAN+rVV10 this path's own products lie 0.4 eV above the saddle. Its own record lists a doubt.", "r²SCAN+rVV10": 0.83, "HSE06-D3(BJ)": 0.98, "rev-vdW-DF2": 0.86, "RPBE": 1.15, "ωB97M-V": 0.89}, {"member": "acac", "note": "F* + Hacac → acac* + HF. acac is acetylacetonate. H goes to a bridging F that isn't bonded to that Zn atom. In r²SCAN+rVV10 this path's own products lie 0.9 eV above the saddle. Its own record lists a doubt.", "r²SCAN+rVV10": 1.01, "HSE06-D3(BJ)": 0.97, "rev-vdW-DF2": 0.98, "RPBE": 0.96, "ωB97M-V": 0.95}, {"member": "hfac", "note": "F* + Hhfac → hfac* + HF. hfac is hexafluoroacetylacetonate. H goes to a bridging F that isn't bonded to that Zn atom. The path rises with no saddle."}], "agreement": {"margin": 0.03, "all methods but RPBE": {"on_each_member's_sign": {"agree": 2, "disagree": 0}, "on_each_pair's_order": {"agree": 0, "disagree": 0, "too_close_to_tell": 1}}, "all methods": {"on_each_member's_sign": {"agree": 2, "disagree": 0}, "on_each_pair's_order": {"agree": 0, "disagree": 1}}, "HSE06-D3(BJ) against r²SCAN+rVV10": {"on_each_member's_sign": {"agree": 2, "disagree": 0}, "on_each_pair's_order": {"agree": 0, "disagree": 0, "too_close_to_tell": 1}, "mean_difference": 0.055, "mean_absolute_difference_as_percent_of_the_mean_size": 10.3, "mean_absolute_difference_in_changes_between_members_as_percent_of_their_mean_size": 105.6}, "rev-vdW-DF2 against r²SCAN+rVV10": {"on_each_member's_sign": {"agree": 2, "disagree": 0}, "on_each_pair's_order": {"agree": 1, "disagree": 0}, "mean_difference": 0.0, "mean_absolute_difference_as_percent_of_the_mean_size": 3.3, "mean_absolute_difference_in_changes_between_members_as_percent_of_their_mean_size": 33.3}, "ωB97M-V against r²SCAN+rVV10": {"on_each_member's_sign": {"agree": 2, "disagree": 0}, "on_each_pair's_order": {"agree": 1, "disagree": 0}, "mean_difference": 0.0, "mean_absolute_difference_as_percent_of_the_mean_size": 6.5, "mean_absolute_difference_in_changes_between_members_as_percent_of_their_mean_size": 66.7}, "RPBE against r²SCAN+rVV10": {"on_each_member's_sign": {"agree": 2, "disagree": 0}, "on_each_pair's_order": {"agree": 0, "disagree": 1}, "mean_difference": 0.135, "mean_absolute_difference_as_percent_of_the_mean_size": 20.1, "mean_absolute_difference_in_changes_between_members_as_percent_of_their_mean_size": 205.6}}}, {"quantity": "the saddle's energy from the gas, in eV", "methods_and_checks": ["A model of a step in thermal atomic layer etching. Materials and reagents are varied systematically, so this pair needn't be a known or workable etch. A star marks what is bound to the surface. Each gas is the one written molecule, though some would condense or form dimers, as those of Al and Ga do strongly. Plane-wave PAW DFT on slabs in the DFT code, with no zero-point terms. A learned potential proposed the structures, r²SCAN+rVV10 converged them, and any other method is a single point on those. This sort missed our check against the temperatures at which chlorosilanes begin to exchange Cl for F on fluoride powders, which tests only an order. Over 14 cases, the path's highest point over the free reagent in r²SCAN+rVV10 put 16 of 22 like pairs (73%) in the measured order, where the mark was 75% and chance gives 50%. No other reagent or sort of surface was tested. Si(CH₃)₄, which doesn't react, lay above SiCl₄ on 5 of the 5 fluorides that have both values, where the mark was 5 of 6. No single step's measured barrier was found. RPBE has no dispersion term, so can put a state that dispersion binds, as it does a large adsorbed molecule, far too high. The methods' agreement is therefore also counted without it. A search with twice the effort and another seed led DFT to a highest saddle or a product over 0.1 eV lower in 8 of 28 repeated cases (by up to 1.19 eV), and to another sort of outcome in 3. On bare oxides alone, it found a lower one in 4 of 7. "], "members": [{"member": "Br", "note": "F* + HBr → Br* + HF. H goes to a bridging F that isn't bonded to that Zn atom. No saddle was found on its path, and the barrier is unknown."}, {"member": "Cl", "note": "F* + HCl → Cl* + HF. H goes to a bridging F that isn't bonded to that Zn atom. No saddle was found on its path, and the barrier is unknown."}, {"member": "HCOO", "note": "F* + HCOOH → HCOO* + HF. H goes to a bridging F that isn't bonded to that Zn atom. In r²SCAN+rVV10 this path's own products lie 0.4 eV above the saddle. Its own record lists a doubt.", "r²SCAN+rVV10": -0.61, "HSE06-D3(BJ)": -0.34, "rev-vdW-DF2": -0.36, "RPBE": 0.51, "ωB97M-V": -0.45}, {"member": "acac", "note": "F* + Hacac → acac* + HF. acac is acetylacetonate. H goes to a bridging F that isn't bonded to that Zn atom. In r²SCAN+rVV10 this path's own products lie 0.9 eV above the saddle. Its own record lists a doubt.", "r²SCAN+rVV10": -0.84, "HSE06-D3(BJ)": -0.6, "rev-vdW-DF2": -0.48, "RPBE": 0.81, "ωB97M-V": -0.79}, {"member": "hfac", "note": "F* + Hhfac → hfac* + HF. hfac is hexafluoroacetylacetonate. H goes to a bridging F that isn't bonded to that Zn atom. The path rises with no saddle."}], "agreement": {"margin": 0.03, "all methods but RPBE": {"on_each_member's_sign": {"agree": 2, "disagree": 0}, "on_each_pair's_order": {"agree": 1, "disagree": 0}}, "all methods": {"on_each_member's_sign": {"agree": 0, "disagree": 2}, "on_each_pair's_order": {"agree": 0, "disagree": 1}}, "HSE06-D3(BJ) against r²SCAN+rVV10": {"on_each_member's_sign": {"agree": 2, "disagree": 0}, "on_each_pair's_order": {"agree": 1, "disagree": 0}, "mean_difference": 0.255, "mean_absolute_difference_as_percent_of_the_mean_size": 35.2, "mean_absolute_difference_in_changes_between_members_as_percent_of_their_mean_size": 13.0}, "rev-vdW-DF2 against r²SCAN+rVV10": {"on_each_member's_sign": {"agree": 2, "disagree": 0}, "on_each_pair's_order": {"agree": 1, "disagree": 0}, "mean_difference": 0.305, "mean_absolute_difference_as_percent_of_the_mean_size": 42.1, "mean_absolute_difference_in_changes_between_members_as_percent_of_their_mean_size": 47.8}, "ωB97M-V against r²SCAN+rVV10": {"on_each_member's_sign": {"agree": 2, "disagree": 0}, "on_each_pair's_order": {"agree": 1, "disagree": 0}, "mean_difference": 0.105, "mean_absolute_difference_as_percent_of_the_mean_size": 14.5, "mean_absolute_difference_in_changes_between_members_as_percent_of_their_mean_size": 47.8}, "RPBE against r²SCAN+rVV10": {"on_each_member's_sign": {"agree": 0, "disagree": 2}, "on_each_pair's_order": {"agree": 0, "disagree": 1}, "mean_difference": 1.39, "mean_absolute_difference_as_percent_of_the_mean_size": 191.0, "mean_absolute_difference_in_changes_between_members_as_percent_of_their_mean_size": 230.4}}}, {"quantity": "the reaction energy, in eV", "methods_and_checks": ["A model of a step in thermal atomic layer etching. Materials and reagents are varied systematically, so this pair needn't be a known or workable etch. A star marks what is bound to the surface. Each gas is the one written molecule, though some would condense or form dimers, as those of Al and Ga do strongly. Plane-wave PAW DFT on slabs in the DFT code, with no zero-point terms. A learned potential proposed the structures, r²SCAN+rVV10 converged them, and any other method is a single point on those. This sort missed our check against the temperatures at which chlorosilanes begin to exchange Cl for F on fluoride powders, which tests only an order. Over 14 cases, the path's highest point over the free reagent in r²SCAN+rVV10 put 16 of 22 like pairs (73%) in the measured order, where the mark was 75% and chance gives 50%. No other reagent or sort of surface was tested. Si(CH₃)₄, which doesn't react, lay above SiCl₄ on 5 of the 5 fluorides that have both values, where the mark was 5 of 6. No single step's measured barrier was found. RPBE has no dispersion term, so can put a state that dispersion binds, as it does a large adsorbed molecule, far too high. The methods' agreement is therefore also counted without it. A search with twice the effort and another seed led DFT to a highest saddle or a product over 0.1 eV lower in 8 of 28 repeated cases (by up to 1.19 eV), and to another sort of outcome in 3. On bare oxides alone, it found a lower one in 4 of 7. "], "members": [{"member": "Br", "note": "F* + HBr → Br* + HF. The surface after is in the lowest form that was found with the ligand on that atom, and not the path's own. Its own record lists a doubt.", "r²SCAN+rVV10": -0.42, "rev-vdW-DF2": -0.44, "RPBE": -0.2, "HSE06-D3(BJ)": -0.5, "ωB97M-V": -0.45}, {"member": "Cl", "note": "F* + HCl → Cl* + HF. The surface after is in the lowest form that was found with the ligand on that atom, and not the path's own.", "r²SCAN+rVV10": -0.25, "rev-vdW-DF2": -0.29, "RPBE": -0.08, "HSE06-D3(BJ)": -0.3, "ωB97M-V": -0.29}, {"member": "HCOO", "note": "F* + HCOOH → HCOO* + HF. The surface after is in the lowest form that was found with the ligand on that atom, and not the path's own. Its own record lists a doubt.", "r²SCAN+rVV10": -0.61, "rev-vdW-DF2": -0.49, "RPBE": -0.02, "HSE06-D3(BJ)": -0.54, "ωB97M-V": -0.62}, {"member": "acac", "note": "F* + Hacac → acac* + HF. acac is acetylacetonate. The surface after is in the lowest form that was found with the ligand on that atom, and not the path's own. Its own record lists a doubt.", "r²SCAN+rVV10": -0.44, "rev-vdW-DF2": -0.25, "RPBE": 0.48, "HSE06-D3(BJ)": -0.43, "ωB97M-V": -0.49}, {"member": "hfac", "note": "F* + Hhfac → hfac* + HF. hfac is hexafluoroacetylacetonate. The surface after is in the lowest form that was found with the ligand on that atom, and not the path's own. Its own record lists a doubt.", "r²SCAN+rVV10": -0.64, "rev-vdW-DF2": -0.26, "RPBE": 0.85, "HSE06-D3(BJ)": -0.39, "ωB97M-V": -0.58}], "agreement": {"margin": 0.03, "all methods but RPBE": {"on_each_member's_sign": {"agree": 5, "disagree": 0}, "on_each_pair's_order": {"agree": 4, "disagree": 4, "too_close_to_tell": 2}}, "all methods": {"on_each_member's_sign": {"agree": 2, "disagree": 2, "too_close_to_tell": 1}, "on_each_pair's_order": {"agree": 2, "disagree": 7, "too_close_to_tell": 1}}, "rev-vdW-DF2 against r²SCAN+rVV10": {"on_each_member's_sign": {"agree": 5, "disagree": 0}, "on_each_pair's_order": {"agree": 4, "disagree": 2, "too_close_to_tell": 4}, "mean_difference": 0.126, "mean_absolute_difference_as_percent_of_the_mean_size": 31.8, "mean_absolute_difference_in_changes_between_members_as_percent_of_their_mean_size": 108.2}, "HSE06-D3(BJ) against r²SCAN+rVV10": {"on_each_member's_sign": {"agree": 5, "disagree": 0}, "on_each_pair's_order": {"agree": 6, "disagree": 2, "too_close_to_tell": 2}, "mean_difference": 0.04, "mean_absolute_difference_as_percent_of_the_mean_size": 19.5, "mean_absolute_difference_in_changes_between_members_as_percent_of_their_mean_size": 80.4}, "ωB97M-V against r²SCAN+rVV10": {"on_each_member's_sign": {"agree": 5, "disagree": 0}, "on_each_pair's_order": {"agree": 8, "disagree": 0, "too_close_to_tell": 2}, "mean_difference": -0.014, "mean_absolute_difference_as_percent_of_the_mean_size": 8.1, "mean_absolute_difference_in_changes_between_members_as_percent_of_their_mean_size": 25.8}, "RPBE against r²SCAN+rVV10": {"on_each_member's_sign": {"agree": 2, "disagree": 2, "too_close_to_tell": 1}, "on_each_pair's_order": {"agree": 2, "disagree": 6, "too_close_to_tell": 2}, "mean_difference": 0.678, "mean_absolute_difference_as_percent_of_the_mean_size": 143.6, "mean_absolute_difference_in_changes_between_members_as_percent_of_their_mean_size": 344.3}}}, {"quantity": "the adsorption energy, in eV", "methods_and_checks": ["A model of a step in thermal atomic layer etching. Materials and reagents are varied systematically, so this pair needn't be a known or workable etch. A star marks what is bound to the surface. Each gas is the one written molecule, though some would condense or form dimers, as those of Al and Ga do strongly. Plane-wave PAW DFT on slabs in the DFT code, with no zero-point terms. A learned potential proposed the structures, r²SCAN+rVV10 converged them, and any other method is a single point on those. This sort missed our check against the temperatures at which chlorosilanes begin to exchange Cl for F on fluoride powders, which tests only an order. Over 14 cases, the path's highest point over the free reagent in r²SCAN+rVV10 put 16 of 22 like pairs (73%) in the measured order, where the mark was 75% and chance gives 50%. No other reagent or sort of surface was tested. Si(CH₃)₄, which doesn't react, lay above SiCl₄ on 5 of the 5 fluorides that have both values, where the mark was 5 of 6. No single step's measured barrier was found. RPBE has no dispersion term, so can put a state that dispersion binds, as it does a large adsorbed molecule, far too high. The methods' agreement is therefore also counted without it. A search with twice the effort and another seed led DFT to a highest saddle or a product over 0.1 eV lower in 8 of 28 repeated cases (by up to 1.19 eV), and to another sort of outcome in 3. On bare oxides alone, it found a lower one in 4 of 7. "], "members": [{"member": "HCOO", "note": "F* + HCOOH → HCOO* + HF. Its own record lists a doubt.", "r²SCAN+rVV10": -1.45, "HSE06-D3(BJ)": -1.32, "rev-vdW-DF2": -1.22, "RPBE": -0.63, "ωB97M-V": -1.34}, {"member": "acac", "note": "F* + Hacac → acac* + HF. acac is acetylacetonate. Its own record lists a doubt.", "r²SCAN+rVV10": -1.86, "HSE06-D3(BJ)": -1.57, "rev-vdW-DF2": -1.46, "RPBE": -0.14, "ωB97M-V": -1.74}, {"member": "hfac", "note": "F* + Hhfac → hfac* + HF. hfac is hexafluoroacetylacetonate. Its own record lists a doubt.", "r²SCAN+rVV10": -1.46, "HSE06-D3(BJ)": -1.05, "rev-vdW-DF2": -1.0, "RPBE": 0.42, "ωB97M-V": -1.34}], "agreement": {"margin": 0.03, "all methods but RPBE": {"on_each_member's_sign": {"agree": 3, "disagree": 0}, "on_each_pair's_order": {"agree": 2, "disagree": 0, "too_close_to_tell": 1}}, "all methods": {"on_each_member's_sign": {"agree": 2, "disagree": 1}, "on_each_pair's_order": {"agree": 1, "disagree": 1, "too_close_to_tell": 1}}, "HSE06-D3(BJ) against r²SCAN+rVV10": {"on_each_member's_sign": {"agree": 3, "disagree": 0}, "on_each_pair's_order": {"agree": 2, "disagree": 0, "too_close_to_tell": 1}, "mean_difference": 0.277, "mean_absolute_difference_as_percent_of_the_mean_size": 17.4, "mean_absolute_difference_in_changes_between_members_as_percent_of_their_mean_size": 68.3}, "rev-vdW-DF2 against r²SCAN+rVV10": {"on_each_member's_sign": {"agree": 3, "disagree": 0}, "on_each_pair's_order": {"agree": 2, "disagree": 0, "too_close_to_tell": 1}, "mean_difference": 0.363, "mean_absolute_difference_as_percent_of_the_mean_size": 22.9, "mean_absolute_difference_in_changes_between_members_as_percent_of_their_mean_size": 56.1}, "ωB97M-V against r²SCAN+rVV10": {"on_each_member's_sign": {"agree": 3, "disagree": 0}, "on_each_pair's_order": {"agree": 2, "disagree": 0, "too_close_to_tell": 1}, "mean_difference": 0.117, "mean_absolute_difference_as_percent_of_the_mean_size": 7.3, "mean_absolute_difference_in_changes_between_members_as_percent_of_their_mean_size": 2.4}, "RPBE against r²SCAN+rVV10": {"on_each_member's_sign": {"agree": 2, "disagree": 1}, "on_each_pair's_order": {"agree": 1, "disagree": 1, "too_close_to_tell": 1}, "mean_difference": 1.47, "mean_absolute_difference_as_percent_of_the_mean_size": 92.7, "mean_absolute_difference_in_changes_between_members_as_percent_of_their_mean_size": 258.5}}}]}